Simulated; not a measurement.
{"formula": "Ti2NiAl3", "space_group": "P6_3/mmc", "property": "magnetic ground state among collinear orders", "method": {"name": "r²SCAN", "program": "dft", "known_error": "On metals with no moment on V to Ni or in an f shell in our tests, it told rightly whether a magnet has a net moment or is an antiferromagnet in 4 of 7, gave moments to 7 of 18 that have no magnetic order, and made weak magnets' moments several times too large. Its competing phases and elements may have used any of our builds. Put on one zero, their energies agreed within 0.13 meV per atom in nine of ten, but about one magnetic run in fifty ended in another state."}, "notes": ["The moments are spins alone, and a site's is that within a sphere whose radius is about 0.4 of its atom's shortest bond.", "Moments that are too large can reverse the polarisation's sign, as they do in iron.", "In our tests r²SCAN made most magnetic metals' net moments too large, a few by over half. A weak moment can be several times too large, and even a large one may not be real."], "caution": "Some of these results are doubtful; see the notes after them.", "structure": {"cell": {"a": 5.121, "c": 7.831}, "sites": [["Ti", "4f", "1/3", "2/3", 0.0658], ["Ni", "2a", 0, 0, 0], ["Al", "6h", 0.8325, 0.665, 0.25]], "relaxed_in": "r²SCAN", "starting_structure": "a calculated one from the Materials Project"}, "values": {"magnetic_order": "ferromagnetic", "kind_of_order_is_decided_in_this_method": true, "net_moment_μB_per_formula_unit": 2.55, "magnetisation_T": 0.33, "site_moments_μB": {"Ti": 0.91, "Ni": 0.25}, "spin_polarisation_at_fermi_level_percent": -31, "list_of_orders": [{"order": "parallel spins", "energy_meV_per_magnetic_atom": 0}, {"order": "spins opposed in none of the Ti–Ti pairs at 2.88 Å, 1/3 at 3.13 Å and all at 6.00 Å", "energy_meV_per_magnetic_atom": 27}, {"order": "spins opposed in none of the Ti–Ti pairs at 2.88 Å, 1/3 at 3.13 Å and 2/3 at 6.00 Å", "energy_meV_per_magnetic_atom": 29}, {"order": "spins opposed in all of the Ti–Ti pairs at 2.88 Å, none at 3.13 Å and none at 6.00 Å (0.6 μB on Ti)", "energy_meV_per_magnetic_atom": 45}]}, "ground_state": {"method": "r²SCAN", "program": "dft", "energy_above_hull_meV_per_atom": 0}, "notes_on_the_results": {"notes": ["By their coarse meshes of k-points, the list's energies can be several meV off.", "The polarisation is averaged over about 0.1 eV, and is negative since it favours the minority spin.", "This is the lowest state found from 11 collinear starts. The list's distances and energies, per Ti, are from rougher runs with fewer k-points, on the structure relaxed from parallel spins. With the two compared states relaxed and with the full k-points, the best other state lies 24 meV per Ti higher. The list leaves out further states, from +47 up."]}}